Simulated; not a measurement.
{"formula": "C5H9LuN2O8", "space_group": "C222_1", "property": "Raman spectrum", "method": {"name": "harmonic modes at Γ, from force constants by displacements in r²SCAN+rVV10, and Born charges and Raman tensors by perturbation theory in r²SCAN, with Placzek's formula for a powder's areas at 532 nm and 300 K, off resonance", "program": "The DFT code, with our own scripts for the modes, their symmetries and their areas", "known_error": "In our tests on 40 insulators, half of 110 measured Raman lines were met within 1.4%, and nine in ten within 7%; the line of largest area was the one that is measured strongest in 8 of 10 crystals (whose spectra we took from memory), and no efficiency was set against a measured one."}, "notes": ["Strongest means of largest area. Widths aren't calculated, and a narrow line may stand taller.", "Only a few kinds of bond are examined in naming a mode's motion, so it may also stretch others.", "Stability away from Γ wasn't calculated.", "The remaining notes are on the crystal's structure and ground state.", "The gap in r²SCAN+rVV10 is typically 20 to 30% too narrow, by our tests."], "caution": "Some of these results are doubtful; see the notes after them.", "values": {"lines_allowed_by_symmetry": 147, "strongest_line_cm-1": 79, "strongest_line_percent_of_area": 9, "strongest_line_efficiency_1e-9_per_cm_per_sr": 54, "total_efficiency_1e-9_per_cm_per_sr": 620, "lines": [{"frequency_cm-1": 49, "symmetry": "B3", "area_percent_of_strongest": null, "kinetic_energy_and_motion": "O 54%, N 21%"}, {"frequency_cm-1": 50, "symmetry": "B1", "area_percent_of_strongest": 23, "kinetic_energy_and_motion": "O 34%, Lu 28%, N 18%"}, {"frequency_cm-1": 55, "symmetry": "B1", "area_percent_of_strongest": 19, "kinetic_energy_and_motion": "N 38%, O 17%, C 16%"}, {"frequency_cm-1": 72, "symmetry": "A", "area_percent_of_strongest": 31, "kinetic_energy_and_motion": "O 46%, C 31%; shifts HCO₂ groups"}, {"frequency_cm-1": 79, "symmetry": "B1", "area_percent_of_strongest": 100, "kinetic_energy_and_motion": "N 34%, O 31%, C 23%"}, {"frequency_cm-1": 82, "symmetry": "B3", "area_percent_of_strongest": 4, "kinetic_energy_and_motion": "C 34%, N 33%, H 23%"}, {"frequency_cm-1": 85, "symmetry": "B1", "area_percent_of_strongest": 39, "kinetic_energy_and_motion": "O 59%, C 19%; shifts HCO₂ groups"}, {"frequency_cm-1": 86, "symmetry": "A", "area_percent_of_strongest": 54, "kinetic_energy_and_motion": "O 55%, C 29%; shifts HCO₂ groups"}, {"frequency_cm-1": 87, "symmetry": "B3", "area_percent_of_strongest": 4, "kinetic_energy_and_motion": "N 30%, C 24%, O 19%"}, {"frequency_cm-1": 96, "symmetry": "B3", "area_percent_of_strongest": "<1", "kinetic_energy_and_motion": "O 42%, Lu 29%, C 18%"}, {"frequency_cm-1": 99, "symmetry": "B2", "area_percent_of_strongest": "<1", "kinetic_energy_and_motion": "N 45%, O 31%"}, {"frequency_cm-1": 100, "symmetry": "A", "area_percent_of_strongest": 26, "kinetic_energy_and_motion": "O 39%, H 26%, C 18%; turns HCO₂ groups"}, {"frequency_cm-1": 105, "symmetry": "B1", "area_percent_of_strongest": 7, "kinetic_energy_and_motion": "O 43%, N 23%, C 18%"}, {"frequency_cm-1": 109, "symmetry": "B3", "area_percent_of_strongest": 3, "kinetic_energy_and_motion": "N 39%, O 27%, H 15%"}, {"frequency_cm-1": 110, "symmetry": "B2", "area_percent_of_strongest": 3, "kinetic_energy_and_motion": "O 87%; turns HCO₂ groups"}, {"frequency_cm-1": 117, "symmetry": "B2", "area_percent_of_strongest": 6, "kinetic_energy_and_motion": "O 38%, N 32%, C 16%"}, {"frequency_cm-1": 120, "symmetry": "A", "area_percent_of_strongest": 12, "kinetic_energy_and_motion": "O 42%, N 34%"}, {"frequency_cm-1": 124, "symmetry": "B1", "area_percent_of_strongest": 37, "kinetic_energy_and_motion": "C 40%, H 27%, Lu 16%"}, {"frequency_cm-1": 126, "symmetry": "B3", "area_percent_of_strongest": "<1", "kinetic_energy_and_motion": "N 33%, O 26%, C 21%"}, {"frequency_cm-1": 132, "symmetry": "B1", "area_percent_of_strongest": 12, "kinetic_energy_and_motion": "N 56%; shifts HC(NH₂)₂ groups"}, {"frequency_cm-1": 133, "symmetry": "B2", "area_percent_of_strongest": 2, "kinetic_energy_and_motion": "N 25%, Lu 24%, O 22%"}, {"frequency_cm-1": 139, "symmetry": "B3", "area_percent_of_strongest": 2, "kinetic_energy_and_motion": "O 67%, C 20%; shifts HCO₂ groups"}, {"frequency_cm-1": 146, "symmetry": "A", "area_percent_of_strongest": 67, "kinetic_energy_and_motion": "N 56%, O 26%; turns HC(NH₂)₂ groups"}, {"frequency_cm-1": 151, "symmetry": "A", "area_percent_of_strongest": 5, "kinetic_energy_and_motion": "Lu 55%, O 31%"}, {"frequency_cm-1": 160, "symmetry": "B1", "area_percent_of_strongest": 3, "kinetic_energy_and_motion": "O 53%, Lu 19%"}, {"frequency_cm-1": 160, "symmetry": "B3", "area_percent_of_strongest": 5, "kinetic_energy_and_motion": "O 43%, Lu 35%"}, {"frequency_cm-1": 161, "symmetry": "B2", "area_percent_of_strongest": 5, "kinetic_energy_and_motion": "C 38%, H 32%, O 19%; turns HCO₂ groups"}, {"frequency_cm-1": 168, "symmetry": "B2", "area_percent_of_strongest": 16, "kinetic_energy_and_motion": "O 78%"}, {"frequency_cm-1": 168, "symmetry": "B3", "area_percent_of_strongest": 3, "kinetic_energy_and_motion": "O 52%, Lu 23%"}, {"frequency_cm-1": 172, "symmetry": "A", "area_percent_of_strongest": "<1", "kinetic_energy_and_motion": "O 43%, N 29%, C 20%"}, {"frequency_cm-1": 178, "symmetry": "B2", "area_percent_of_strongest": 3, "kinetic_energy_and_motion": "O 50%, C 20%, N 19%"}, {"frequency_cm-1": 179, "symmetry": "B1", "area_percent_of_strongest": 7, "kinetic_energy_and_motion": "O 75%; turns HCO₂ groups"}, {"frequency_cm-1": 182, "symmetry": "B1", "area_percent_of_strongest": 2, "kinetic_energy_and_motion": "O 68%"}, {"frequency_cm-1": 190, "symmetry": "B3", "area_percent_of_strongest": 6, "kinetic_energy_and_motion": "O 48%, C 29%; shifts HCO₂ groups"}, {"frequency_cm-1": 191, "symmetry": "A", "area_percent_of_strongest": 6, "kinetic_energy_and_motion": "O 78%; turns HCO₂ groups"}, {"frequency_cm-1": 193, "symmetry": "B2", "area_percent_of_strongest": 7, "kinetic_energy_and_motion": "O 40%, C 39%, H 17%"}, {"frequency_cm-1": 198, "symmetry": "B1", "area_percent_of_strongest": 6, "kinetic_energy_and_motion": "C 33%, O 30%, H 25%; turns HCO₂ groups"}, {"frequency_cm-1": 205, "symmetry": "B1", "area_percent_of_strongest": 11, "kinetic_energy_and_motion": "O 60%, C 19%, H 18%; turns HCO₂ groups"}, {"frequency_cm-1": 210, "symmetry": "B3", "area_percent_of_strongest": 13, "kinetic_energy_and_motion": "O 63%, C 16%, H 16%; turns HCO₂ groups"}, {"frequency_cm-1": 215, "symmetry": "B1", "area_percent_of_strongest": 3, "kinetic_energy_and_motion": "C 35%, O 31%, H 26%; turns HCO₂ groups"}, {"frequency_cm-1": 217, "symmetry": "A", "area_percent_of_strongest": 3, "kinetic_energy_and_motion": "O 71%, C 19%; shifts HCO₂ groups"}, {"frequency_cm-1": 220, "symmetry": "B2", "area_percent_of_strongest": 3, "kinetic_energy_and_motion": "O 75%; turns HCO₂ groups"}, {"frequency_cm-1": 223, "symmetry": "A", "area_percent_of_strongest": 19, "kinetic_energy_and_motion": "O 88%"}, {"frequency_cm-1": 236, "symmetry": "B3", "area_percent_of_strongest": 15, "kinetic_energy_and_motion": "O 55%, C 19%"}, {"frequency_cm-1": 241, "symmetry": "B3", "area_percent_of_strongest": 10, "kinetic_energy_and_motion": "O 81%; stretches Lu–O"}, {"frequency_cm-1": 242, "symmetry": "B2", "area_percent_of_strongest": 18, "kinetic_energy_and_motion": "O 63%, H 17%, C 15%; turns HCO₂ groups"}, {"frequency_cm-1": 243, "symmetry": "B1", "area_percent_of_strongest": 6, "kinetic_energy_and_motion": "O 62%, C 25%; shifts HCO₂ groups"}, {"frequency_cm-1": 245, "symmetry": "A", "area_percent_of_strongest": 3, "kinetic_energy_and_motion": "O 80%; turns HCO₂ groups"}, {"frequency_cm-1": 249, "symmetry": "B2", "area_percent_of_strongest": 1, "kinetic_energy_and_motion": "O 79%; shifts HCO₂ groups"}, {"frequency_cm-1": 265, "symmetry": "A", "area_percent_of_strongest": 3, "kinetic_energy_and_motion": "O 86%"}, {"frequency_cm-1": 267, "symmetry": "B3", "area_percent_of_strongest": "<1", "kinetic_energy_and_motion": "O 84%"}, {"frequency_cm-1": 268, "symmetry": "B2", "area_percent_of_strongest": "<1", "kinetic_energy_and_motion": "O 80%; turns HCO₂ groups"}, {"frequency_cm-1": 277, "symmetry": "B1", "area_percent_of_strongest": 2, "kinetic_energy_and_motion": "O 91%; turns HCO₂ groups"}, {"frequency_cm-1": 281, "symmetry": "B3", "area_percent_of_strongest": 3, "kinetic_energy_and_motion": "O 67%, C 22%; shifts HCO₂ groups"}, {"frequency_cm-1": 284, "symmetry": "B1", "area_percent_of_strongest": "<1", "kinetic_energy_and_motion": "O 73%, C 16%; turns HCO₂ groups"}, {"frequency_cm-1": 285, "symmetry": "A", "area_percent_of_strongest": 1, "kinetic_energy_and_motion": "O 81%, C 15%"}, {"frequency_cm-1": 293, "symmetry": "B3", "area_percent_of_strongest": "<1", "kinetic_energy_and_motion": "O 90%; turns HCO₂ groups"}, {"frequency_cm-1": 293, "symmetry": "B1", "area_percent_of_strongest": "<1", "kinetic_energy_and_motion": "O 81%; stretches Lu–O"}, {"frequency_cm-1": 299, "symmetry": "B2", "area_percent_of_strongest": "<1", "kinetic_energy_and_motion": "O 76%; shifts HCO₂ groups"}, {"frequency_cm-1": 304, "symmetry": "B1", "area_percent_of_strongest": "<1", "kinetic_energy_and_motion": "O 72%, C 19%; shifts HCO₂ groups"}, {"frequency_cm-1": 314, "symmetry": "B3", "area_percent_of_strongest": 9, "kinetic_energy_and_motion": "H 42%, C 40%, N 16%; turns HC(NH₂)₂ groups"}, {"frequency_cm-1": 318, "symmetry": "B1", "area_percent_of_strongest": 6, "kinetic_energy_and_motion": "H 39%, C 37%; turns HC(NH₂)₂ groups"}, {"frequency_cm-1": 346, "symmetry": "B2", "area_percent_of_strongest": "<1", "kinetic_energy_and_motion": "O 80%, C 19%; shifts HCO₂ groups"}, {"frequency_cm-1": 522, "symmetry": "A", "area_percent_of_strongest": 6, "kinetic_energy_and_motion": "H 44%, N 32%, C 24%; bends HC(NH₂)₂ groups"}, {"frequency_cm-1": 524, "symmetry": "B2", "area_percent_of_strongest": 2, "kinetic_energy_and_motion": "H 44%, N 32%, C 23%; bends HC(NH₂)₂ groups"}, {"frequency_cm-1": 733, "symmetry": "B1", "area_percent_of_strongest": "<1", "kinetic_energy_and_motion": "H 80%, N 15%; bends HC(NH₂)₂ groups"}, {"frequency_cm-1": 743, "symmetry": "B2", "area_percent_of_strongest": "<1", "kinetic_energy_and_motion": "H 86%; bends HC(NH₂)₂ groups"}, {"frequency_cm-1": 774, "symmetry": "A", "area_percent_of_strongest": "<1", "kinetic_energy_and_motion": "H 73%; bends HC(NH₂)₂ groups"}, {"frequency_cm-1": 791, "symmetry": "B3", "area_percent_of_strongest": "<1", "kinetic_energy_and_motion": "H 67%, O 15%; bends HC(NH₂)₂ groups"}, {"frequency_cm-1": 794, "symmetry": "B2", "area_percent_of_strongest": "<1", "kinetic_energy_and_motion": "O 57%, H 25%, C 18%; bends HCO₂ groups"}, {"frequency_cm-1": 798, "symmetry": "A", "area_percent_of_strongest": 3, "kinetic_energy_and_motion": "O 54%, H 29%, C 17%; bends HCO₂ groups"}, {"frequency_cm-1": 801, "symmetry": "B3", "area_percent_of_strongest": 4, "kinetic_energy_and_motion": "O 72%, C 25%; bends HCO₂ groups"}, {"frequency_cm-1": 804, "symmetry": "B1", "area_percent_of_strongest": 1, "kinetic_energy_and_motion": "O 73%, C 24%; bends HCO₂ groups"}, {"frequency_cm-1": 804, "symmetry": "A", "area_percent_of_strongest": "<1", "kinetic_energy_and_motion": "O 67%, C 24%; bends HCO₂ groups"}, {"frequency_cm-1": 812, "symmetry": "A", "area_percent_of_strongest": 3, "kinetic_energy_and_motion": "O 65%, C 25%; bends HCO₂ groups"}, {"frequency_cm-1": 812, "symmetry": "B3", "area_percent_of_strongest": "<1", "kinetic_energy_and_motion": "O 55%, C 22%, H 20%; bends HCO₂ groups"}, {"frequency_cm-1": 813, "symmetry": "B2", "area_percent_of_strongest": "<1", "kinetic_energy_and_motion": "O 72%, C 23%; bends HCO₂ groups"}, {"frequency_cm-1": 830, "symmetry": "B2", "area_percent_of_strongest": "<1", "kinetic_energy_and_motion": "H 75%, O 18%; bends HC(NH₂)₂ groups"}, {"frequency_cm-1": 842, "symmetry": "A", "area_percent_of_strongest": "<1", "kinetic_energy_and_motion": "H 75%, O 17%; bends HC(NH₂)₂ groups"}, {"frequency_cm-1": 870, "symmetry": "B3", "area_percent_of_strongest": "<1", "kinetic_energy_and_motion": "H 77%, C 19%; bends HC(NH₂)₂ groups"}, {"frequency_cm-1": 875, "symmetry": "B1", "area_percent_of_strongest": "<1", "kinetic_energy_and_motion": "H 79%, C 18%; bends HC(NH₂)₂ groups"}, {"frequency_cm-1": 1058, "symmetry": "B3", "area_percent_of_strongest": "<1", "kinetic_energy_and_motion": "H 76%; bends HC(NH₂)₂ groups"}, {"frequency_cm-1": 1060, "symmetry": "A", "area_percent_of_strongest": 1, "kinetic_energy_and_motion": "H 55%, C 39%; bends HCO₂ groups"}, {"frequency_cm-1": 1060, "symmetry": "B1", "area_percent_of_strongest": 2, "kinetic_energy_and_motion": "H 60%, C 32%; bends HCO₂ groups"}, {"frequency_cm-1": 1062, "symmetry": "B3", "area_percent_of_strongest": "<1", "kinetic_energy_and_motion": "H 67%, C 25%; bends HCO₂ groups"}, {"frequency_cm-1": 1063, "symmetry": "B2", "area_percent_of_strongest": "<1", "kinetic_energy_and_motion": "H 55%, C 39%; bends HCO₂ groups"}, {"frequency_cm-1": 1064, "symmetry": "B1", "area_percent_of_strongest": "<1", "kinetic_energy_and_motion": "H 81%; bends HC(NH₂)₂ groups"}, {"frequency_cm-1": 1078, "symmetry": "B1", "area_percent_of_strongest": "<1", "kinetic_energy_and_motion": "H 59%, C 35%; bends HCO₂ groups"}, {"frequency_cm-1": 1079, "symmetry": "B2", "area_percent_of_strongest": "<1", "kinetic_energy_and_motion": "H 58%, C 36%; bends HCO₂ groups"}, {"frequency_cm-1": 1085, "symmetry": "B3", "area_percent_of_strongest": 1, "kinetic_energy_and_motion": "H 58%, C 36%; bends HCO₂ groups"}, {"frequency_cm-1": 1085, "symmetry": "B1", "area_percent_of_strongest": "<1", "kinetic_energy_and_motion": "H 58%, C 36%; bends HCO₂ groups"}, {"frequency_cm-1": 1140, "symmetry": "B2", "area_percent_of_strongest": 3, "kinetic_energy_and_motion": "N 50%, H 47%; bends HC(NH₂)₂ groups"}, {"frequency_cm-1": 1142, "symmetry": "A", "area_percent_of_strongest": 13, "kinetic_energy_and_motion": "N 51%, H 47%; bends HC(NH₂)₂ groups"}, {"frequency_cm-1": 1150, "symmetry": "B1", "area_percent_of_strongest": "<1", "kinetic_energy_and_motion": "H 86%; bends HC(NH₂)₂ groups"}, {"frequency_cm-1": 1153, "symmetry": "B3", "area_percent_of_strongest": "<1", "kinetic_energy_and_motion": "H 86%; bends HC(NH₂)₂ groups"}, {"frequency_cm-1": 1354, "symmetry": "B1", "area_percent_of_strongest": "<1", "kinetic_energy_and_motion": "H 83%"}, {"frequency_cm-1": 1355, "symmetry": "B3", "area_percent_of_strongest": 3, "kinetic_energy_and_motion": "H 79%, N 16%; bends HC(NH₂)₂ groups"}, {"frequency_cm-1": 1358, "symmetry": "B1", "area_percent_of_strongest": 6, "kinetic_energy_and_motion": "H 84%"}, {"frequency_cm-1": 1359, "symmetry": "B2", "area_percent_of_strongest": 3, "kinetic_energy_and_motion": "H 88%; bends HCO₂ groups"}, {"frequency_cm-1": 1379, "symmetry": "B3", "area_percent_of_strongest": 2, "kinetic_energy_and_motion": "H 77%, O 17%; bends HCO₂ groups"}, {"frequency_cm-1": 1381, "symmetry": "A", "area_percent_of_strongest": 8, "kinetic_energy_and_motion": "H 69%, O 22%; bends HCO₂ groups"}, {"frequency_cm-1": 1386, "symmetry": "B1", "area_percent_of_strongest": "<1", "kinetic_energy_and_motion": "H 67%, O 23%; bends HCO₂ groups"}, {"frequency_cm-1": 1388, "symmetry": "B2", "area_percent_of_strongest": 3, "kinetic_energy_and_motion": "H 57%, O 27%, C 16%; bends HCO₂ groups"}, {"frequency_cm-1": 1390, "symmetry": "B2", "area_percent_of_strongest": 1, "kinetic_energy_and_motion": "O 42%, C 30%, H 28%; stretches C–O symmetrically"}, {"frequency_cm-1": 1390, "symmetry": "A", "area_percent_of_strongest": 10, "kinetic_energy_and_motion": "O 53%, C 38%; stretches C–O symmetrically"}, {"frequency_cm-1": 1393, "symmetry": "B3", "area_percent_of_strongest": 12, "kinetic_energy_and_motion": "O 48%, C 32%, H 20%; stretches C–O symmetrically"}, {"frequency_cm-1": 1396, "symmetry": "B1", "area_percent_of_strongest": 9, "kinetic_energy_and_motion": "H 39%, O 37%, C 23%; stretches C–O symmetrically"}, {"frequency_cm-1": 1397, "symmetry": "A", "area_percent_of_strongest": 21, "kinetic_energy_and_motion": "O 50%, C 35%; stretches C–O symmetrically"}, {"frequency_cm-1": 1400, "symmetry": "B3", "area_percent_of_strongest": 4, "kinetic_energy_and_motion": "H 79%, O 16%; bends HCO₂ groups"}, {"frequency_cm-1": 1400, "symmetry": "B1", "area_percent_of_strongest": "<1", "kinetic_energy_and_motion": "H 71%, O 20%; bends HCO₂ groups"}, {"frequency_cm-1": 1403, "symmetry": "B2", "area_percent_of_strongest": 3, "kinetic_energy_and_motion": "O 47%, C 35%, H 17%; stretches C–O symmetrically"}, {"frequency_cm-1": 1414, "symmetry": "A", "area_percent_of_strongest": 56, "kinetic_energy_and_motion": "C 38%, H 30%, O 18%"}, {"frequency_cm-1": 1417, "symmetry": "B2", "area_percent_of_strongest": "<1", "kinetic_energy_and_motion": "H 39%, C 37%, N 19%"}, {"frequency_cm-1": 1421, "symmetry": "B3", "area_percent_of_strongest": 5, "kinetic_energy_and_motion": "O 58%, C 37%; stretches C–O symmetrically"}, {"frequency_cm-1": 1430, "symmetry": "A", "area_percent_of_strongest": 17, "kinetic_energy_and_motion": "O 45%, C 38%; stretches C–O symmetrically"}, {"frequency_cm-1": 1533, "symmetry": "B1", "area_percent_of_strongest": 5, "kinetic_energy_and_motion": "H 76%, C 19%; bends HC(NH₂)₂ groups"}, {"frequency_cm-1": 1549, "symmetry": "B3", "area_percent_of_strongest": 10, "kinetic_energy_and_motion": "H 74%, C 22%; bends HC(NH₂)₂ groups"}, {"frequency_cm-1": 1595, "symmetry": "B3", "area_percent_of_strongest": "<1", "kinetic_energy_and_motion": "C 67%, O 22%; stretches C–O antisymmetrically"}, {"frequency_cm-1": 1597, "symmetry": "B1", "area_percent_of_strongest": "<1", "kinetic_energy_and_motion": "C 68%, O 24%; stretches C–O antisymmetrically"}, {"frequency_cm-1": 1601, "symmetry": "B2", "area_percent_of_strongest": "<1", "kinetic_energy_and_motion": "H 50%, C 29%"}, {"frequency_cm-1": 1602, "symmetry": "A", "area_percent_of_strongest": 4, "kinetic_energy_and_motion": "C 64%, O 21%; stretches C–O antisymmetrically"}, {"frequency_cm-1": 1613, "symmetry": "B1", "area_percent_of_strongest": 3, "kinetic_energy_and_motion": "C 62%, O 21%, H 16%; stretches C–O antisymmetrically"}, {"frequency_cm-1": 1625, "symmetry": "B1", "area_percent_of_strongest": "<1", "kinetic_energy_and_motion": "C 67%, O 23%; stretches C–O antisymmetrically"}, {"frequency_cm-1": 1627, "symmetry": "B3", "area_percent_of_strongest": "<1", "kinetic_energy_and_motion": "C 61%, O 22%, H 17%; stretches C–O antisymmetrically"}, {"frequency_cm-1": 1631, "symmetry": "B2", "area_percent_of_strongest": "<1", "kinetic_energy_and_motion": "C 44%, H 34%, O 15%; stretches C–O antisymmetrically"}, {"frequency_cm-1": 1637, "symmetry": "A", "area_percent_of_strongest": 14, "kinetic_energy_and_motion": "H 77%, N 16%; bends HC(NH₂)₂ groups"}, {"frequency_cm-1": 1709, "symmetry": "B2", "area_percent_of_strongest": "<1", "kinetic_energy_and_motion": "C 68%, O 30%; stretches C–O antisymmetrically"}, {"frequency_cm-1": 1719, "symmetry": "B1", "area_percent_of_strongest": "<1", "kinetic_energy_and_motion": "C 58%, N 27%, H 15%; stretches C–N antisymmetrically"}, {"frequency_cm-1": 1740, "symmetry": "B3", "area_percent_of_strongest": "<1", "kinetic_energy_and_motion": "C 55%, N 28%, H 17%; stretches C–N antisymmetrically"}, {"frequency_cm-1": 2956, "symmetry": "A", "area_percent_of_strongest": 39, "kinetic_energy_and_motion": "H 93%; stretches C–H"}, {"frequency_cm-1": 2957, "symmetry": "B3", "area_percent_of_strongest": 20, "kinetic_energy_and_motion": "H 93%; stretches C–H"}, {"frequency_cm-1": 2957, "symmetry": "B1", "area_percent_of_strongest": 8, "kinetic_energy_and_motion": "H 92%; stretches C–H"}, {"frequency_cm-1": 2961, "symmetry": "B2", "area_percent_of_strongest": "<1", "kinetic_energy_and_motion": "H 92%; stretches C–H"}, {"frequency_cm-1": 2972, "symmetry": "A", "area_percent_of_strongest": 31, "kinetic_energy_and_motion": "H 92%; stretches C–H"}, {"frequency_cm-1": 2972, "symmetry": "B3", "area_percent_of_strongest": "<1", "kinetic_energy_and_motion": "H 92%; stretches C–H"}, {"frequency_cm-1": 3002, "symmetry": "B2", "area_percent_of_strongest": "<1", "kinetic_energy_and_motion": "H 92%; stretches C–H"}, {"frequency_cm-1": 3003, "symmetry": "A", "area_percent_of_strongest": 23, "kinetic_energy_and_motion": "H 92%; stretches C–H"}, {"frequency_cm-1": 3138, "symmetry": "A", "area_percent_of_strongest": 20, "kinetic_energy_and_motion": "H 91%; stretches C–H"}, {"frequency_cm-1": 3138, "symmetry": "B2", "area_percent_of_strongest": "<1", "kinetic_energy_and_motion": "H 91%; stretches C–H"}, {"frequency_cm-1": 3315, "symmetry": "B1", "area_percent_of_strongest": "<1", "kinetic_energy_and_motion": "H 96%; stretches N–H symmetrically"}, {"frequency_cm-1": 3318, "symmetry": "B3", "area_percent_of_strongest": 2, "kinetic_energy_and_motion": "H 96%; stretches N–H symmetrically"}, {"frequency_cm-1": 3364, "symmetry": "A", "area_percent_of_strongest": 66, "kinetic_energy_and_motion": "H 96%; stretches N–H symmetrically"}, {"frequency_cm-1": 3365, "symmetry": "B2", "area_percent_of_strongest": 5, "kinetic_energy_and_motion": "H 96%; stretches N–H symmetrically"}, {"frequency_cm-1": 3448, "symmetry": "B3", "area_percent_of_strongest": 3, "kinetic_energy_and_motion": "H 90%; stretches N–H antisymmetrically"}, {"frequency_cm-1": 3449, "symmetry": "B1", "area_percent_of_strongest": 4, "kinetic_energy_and_motion": "H 90%; stretches N–H antisymmetrically"}, {"frequency_cm-1": 3453, "symmetry": "A", "area_percent_of_strongest": 5, "kinetic_energy_and_motion": "H 90%; stretches N–H antisymmetrically"}, {"frequency_cm-1": 3456, "symmetry": "B2", "area_percent_of_strongest": 1, "kinetic_energy_and_motion": "H 90%; stretches N–H antisymmetrically"}], "optical_modes_by_where_symmetry_allows_them": {"Raman": "34A", "Raman and infrared": "40B1 + 35B2 + 38B3"}, "mean_electronic_permittivity": 2.53}, "structure": {"cell": {"a": 6.561, "b": 18.155, "c": 8.287}, "sites": [["N", "8c", 0.1417, 0.0603, 0.1662], ["H", "4a", 0.747, 0, 0], ["H", "4b", 0, 0.1537, 0.25], ["H", "4b", 0, 0.8111, 0.25], ["H", "8c", 0.1605, 0.0046, 0.1724], ["H", "8c", 0.2093, 0.2088, 0.4417], ["H", "8c", 0.2396, 0.0915, 0.0994], ["Lu", "4b", 0, 0.3567, 0.25], ["C", "4a", 0.5788, 0, 0], ["C", "4b", 0, 0.0937, 0.25], ["C", "4b", 0, 0.8717, 0.25], ["C", "8c", 0.2343, 0.2554, 0.5251], ["O", "8c", 0.013, 0.4491, 0.4284], ["O", "8c", 0.1669, 0.096, 0.7275], ["O", "8c", 0.173, 0.3178, 0.4816], ["O", "8c", 0.177, 0.257, 0.1565]], "relaxed_in": "r²SCAN+rVV10", "starting_structure": "a measured one from the Crystallography Open Database"}, "ground_state": {"method": "r²SCAN+rVV10", "program": "dft", "energy_above_hull_meV_per_atom": 121, "magnetic_order": "none"}, "notes_on_the_results": {"notes": ["Its lines under 50 cm⁻¹ aren't counted among the strongest, in the shares or in the efficiencies. They lie close to the laser's own line, and their areas go nearly as the inverse square of an unsure frequency. As calculated, and in percent of the strongest line above 50 cm⁻¹, the area is 79 at 49 cm⁻¹.", "The line at 146 cm⁻¹ is 67% as strong as the strongest, so the calculation's error could make them change places.", "For the three strongest lines above 50 cm⁻¹, the sites with at least 15% of the kinetic energy are: N (34%) in the B1 line at 79 cm⁻¹; N (56%) in the A line at 146 cm⁻¹; H4 (60%) and H6 (36%) in the A line at 3364 cm⁻¹. An element's sites are numbered in the structure's order.", "Polar modes are given at their transverse frequencies, with only the Raman area that is scattered within about 15 cm⁻¹ of those. Their longitudinal and oblique waves scatter at other frequencies, up to 3476 cm⁻¹, and are left out of the lines, the total and the shares."]}, "run_times": {"this_property": ["r²SCAN+rVV10 finite-difference Γ-point phonons with their ground state (50 atoms, 24 k-points): 12 min on 16 vCPUs (Intel Xeon).", "r²SCAN DFPT permittivity and Born charges with their ground state (50 atoms, 24 k-points, further k-points of its own for the field's response): 34 s on 16 vCPUs (Intel Xeon).", "r²SCAN DFPT Raman tensors and χ⁽²⁾ with their ground state (50 atoms, 6 k-points, 24-point k-mesh for the density and further k-points of its own for the field's response): 3.2 min on 16 vCPUs (Intel Xeon).", "Together these used 4.2 vCPU-hours."]}}